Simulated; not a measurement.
{"formula": "NiPd5As", "space_group": "P4/mmm", "property": "electric field gradients and quadrupole couplings", "method": {"name": "r²SCAN", "program": "dft", "known_error": "In our tests on 74 crystals, none a known magnet or with a U, 83 quadrupole couplings lay typically 10% from the measured ones, but small ones can be far off, and in four salts with nearly degenerate d orbitals Fe's Mössbauer splittings were mostly 1.6 to 3 times too large."}, "notes": ["The gradients are those of the magnetic state, whose order, uneven filling of the orbitals or slight distortion can give a site a gradient or an asymmetry that the structure's symmetry forbids.", "The remaining notes are on the crystal's structure and ground state.", "r²SCAN can give a metal moments that are too large, or that the real one lacks, and can choose the wrong order."], "caution": "Some of these results are doubtful; see the notes after them.", "values": {"sites": null}, "structure": {"cell": {"a": 3.953, "c": 6.823}, "sites": [["Ni", "1a", 0, 0, 0], ["Pd", "1c", 0.5, 0.5, 0], ["Pd", "4i", 0, 0.5, 0.2777], ["As", "1d", 0.5, 0.5, 0.5]], "relaxed_in": "r²SCAN", "starting_structure": "a calculated one from the Alexandria database"}, "ground_state": {"method": "r²SCAN", "program": "dft", "energy_above_hull_meV_per_atom": 41, "magnetic_order": "antiferromagnetic"}, "notes_on_the_results": {"notes": ["The gradients are for atoms at rest. Vzz is the tensor's principal value of largest size, in 10²¹ V/m², and η its asymmetry. C_Q is the size of eQVzz/h, for ⁷⁵As, which has spin 3/2 and Q = +311 mb (Stone, IAEA, INDC(NDS)-0833, 2021). A site's number counts its element's sites in the structure's order. None is given as a value, since a gradient at As didn't settle.", "The gradient at As didn't settle, since its Vzz of about −1.74 changes by 0.61 on a coarser mesh of k-points.", "Vzz at other sites: Ni +2.60, Pd1 −3.44, Pd2 −2.17 to +2.41. Vzz at Ni is unsure, since it changes much with the k-points. Vzz at Pd is unsure, since it's what is left of large parts that cancel, on which our codes have disagreed.", "At another element's site that isn't called unsure, a coarser mesh of k-points may change the gradient by up to a quarter, or by 0.04 × 10²¹ V/m² where it is small.", "The remaining notes are on the crystal's structure and ground state.", "In its magnetic order, a distortion strains the crystal by up to 0.5% and shifts atoms by up to 0.02 Å, which is averaged out in the structure that is given."]}, "run_times": {"this_property": ["r²SCAN single point with electric field gradients, 2 runs (14 atoms, spin-polarised): 73 s (420 k-points) and 3.6 min (864 k-points) on 16 vCPUs (Intel Xeon)."]}}